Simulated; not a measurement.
{"property": "core-level binding energies and their shifts (XPS)", "surface": "Mo(110), with half a layer of O in threefold hollows (2×1)", "species": "Ru(C6H6)(chd) ((benzene)(1,3-cyclohexadiene)ruthenium), after a reaction on the surface. It is split into C6H8Ru (bonded to the surface's Mo and O) and C6H6 (with no bond to the surface). Within the adsorbate 6 Ru–C bonds opened.", "structure_from": "r²SCAN+rVV10 in our DFT code relaxed it, after a search with a learned potential. That search was for the whole adsorbate and met this product on the way, so other products may lie lower, and the barrier to it wasn't calculated. In that functional it lies at -2.25 eV from the clean slab and the free adsorbate.", "series": ["Core levels of the products of the adsorption of compounds of Ru on Mo(110), with half a layer of O in threefold hollows (2×1), changing the ligands", "Core levels of the products of the adsorption of Ru(C6H6)(chd) on metals with adsorbed O, changing the metal, with its usual cover of O", "Core levels of the products of the adsorption of Ru(C6H6)(chd) on the metals, nitrides and oxides that meet in selective deposition, changing the surface"], "slab": "The slab was cut from the bulk crystal, with 4 atomic layers. The lowest 2 are held at the bulk's places. Here its cell has 64 Mo, 8 O, Ru, 12 C and 14 H in all, on 1.12 nm², which makes 0.89 of the added species per nm². The pattern of O is borrowed from W(110).", "definition": "A binding energy is the energy that takes one electron out of that atom's core shell, with the other electrons relaxed and the nuclei held, as in the main line of an X-ray photoelectron spectrum (XPS). It counts from the Fermi level. For a shift from a gas, the clean face's work function is added. A shift is this line less the other, so that a positive one is a higher binding energy. Its initial-state part is the change in the depth of the shell's Kohn–Sham level without a hole, and its final-state part is the rest, which is negative where the hole is better screened. Satellites, multiplets and vibrations are left out.", "method": "Plane-wave PAW DFT in VASP 6.6.1, in r²SCAN, RPBE and PBEsol, all on that one structure, with a cutoff of 450 eV, real-space projectors, Gaussian smearing of 0.15 eV, a Γ-centred 3×3 mesh, and the Coulomb kernel cut off across the vacuum. The PAW files are Mo_sv, O, Ru, C and H. Each energy is the difference of two self-consistent total energies, with and without the hole (ΔSCF). The hole is spherical and has no spin, and the rest of the core is frozen. The runs have no spin. The electron goes to the Fermi level. Our own classical correction, for a charge and its mirror image with the calculated dipole, takes out the repulsion of the hole's periodic images. Charges are Bader's, from critic2, and count the hole's own. They're only a rough guide to a shift, since a hole makes its atom's basin swell, and the border between two atoms of one element moves easily. So a species' gain of Bader electrons overstates what the hole draws from the slab, most of all where its atom is bonded to the surface. A bond here is a distance within about 0.4 Å of the sum of two covalent radii.", "scale": "The calculation gives only differences, so each functional is made to match one measured line of each element, which no shift depends on: Ru 3d5/2 at 280 eV from the Fermi level in ruthenium (as given by the X-Ray Data Booklet); C 1s at 290.84 eV in CH4 gas (as given by Wang and Chong, 2025); Mo 3d5/2 at 227.9 eV from the Fermi level in molybdenum (as given by the X-Ray Data Booklet); O 1s at 539.9 eV in H2O gas (as given by Ozaki et al., 2016).", "known_errors": "Our lab check was on faces of metals, clean and with atoms or small molecules. r²SCAN missed 19 measured shifts of the substrate's own top atoms by 0.07 eV on average, or 20% of their mean size (RPBE by 0.06 eV and PBEsol by 0.06 eV), and by 0.1 at most, and had the right sign in 15 of the 15 of 0.2 eV or more. It missed 34 binding energies by 0.20 eV on average, or 0.05% (RPBE by 0.26 eV and PBEsol by 0.27 eV), and by 0.7 at most. In a change of those from one species or surface to another it missed by 0.29 eV, or 23% of the changes' mean size. That met our own marks. It had no case like this one, with such a species on this sort of substrate, so these values' errors may be larger. A transition metal's own line in a compound is less sure: r²SCAN missed 6 measured shifts of Ti, Cr, Fe and Co between gases by 0.45 eV on average, or 18% (HSE06 by 0.30 eV). The scale of Ru is set in a metallic crystal, and carries over to other materials less well. On such scales r²SCAN's binding energies of gases were off from measurements by -0.1 to +0.1 eV for Sn, -1.2 to -0.3 eV for Ti, -1.1 to -0.3 eV for Cr, +0.3 to +0.4 eV for Fe and +0.2 to +0.9 eV for Co (at most 0.3%), and no other element was tested. A distance between such a line and another element's has that error too, and shifts between like compounds should be surer. On the molecules by which we chose the PAW files, r²SCAN's shifts differed on average from those of all-electron PySCF, whose whole core relaxes, by 0.34 eV for Ru (5%; 3 molecules; 0.07 eV in the final-state part alone), 0.05 eV for C (1%; 10 molecules; 0.03 eV in the final-state part alone), 0.17 eV for Mo (3%; 4 molecules; 0.04 eV in the final-state part alone) and 0.03 eV for O (2%; 8 molecules; 0.05 eV in the final-state part alone). In tests on Al, Cu or Ru, a line moved by 0.02 eV on average and 0.07 at most with the holes twice as far apart, at the same coverage (6 holes, in PBEsol); by 0.01 eV on average and 0.02 at most with a finer k-mesh (6 holes, in PBEsol); by 0.04 eV on average and 0.14 at most with a cutoff of 600 eV and exact projectors (6 holes, in r²SCAN). At the top of a tall species the holes' distance moved one by 0.11 eV. No thicker slab of a metal was tested. No shift of a surface species from a free molecule was checked against measurements, and such a one also has the error of the face's vacuum level. The lines are for this coverage, and include the field of the species in the other cells. In three PBEsol tests outside metals, a quarter of the coverage moved a line by 0.14 to 0.37 eV, or 14 to 27% of the species' change to the vacuum level. A line also depends on its structure: bonds 0.02 Å shorter moved one molecule's Hf 4f by 0.22 eV.", "substrate": {"about": "Its own lines are of a hole in a supercell of 64 atoms of the bulk crystal, at the slab's calculated lattice. The scales' crystals have lattices of their own, so even a pure metal's line can differ a little from the one that sets its scale.", "binding_energy_eV": {"Mo 3d5/2": {"r²SCAN": 227.9, "RPBE": 227.9, "PBEsol": 227.9}}, "clean_face's_work_function_eV": {"r²SCAN": 5.09, "RPBE": 4.9, "PBEsol": 5.16}, "work_function_with_the_species_in_r²SCAN_eV": 4.03}, "lines": [{"line": "Ru 3d5/2", "atom": "Ru1", "which_is": "Ru in C6H8Ru, bonded to 4 C, and to O and 3 Mo of the surface", "atoms_like_it_with_itself": 1, "bond_lengths_ang": {"C": [2.17, 2.17, 2.19, 2.22], "surface O": [2.13], "surface Mo": [2.46, 2.59, 2.96]}, "height_over_the_clean_face's_outermost_heavy_atom_ang": 0.8, "binding_energy_eV": {"r²SCAN": 279.61, "RPBE": 279.62, "PBEsol": 279.6}, "shifts": [{"from": "free Ru(C6H6)(chd)'s Ru bonded to 10 C", "eV": {"r²SCAN": -0.64, "RPBE": -0.77, "PBEsol": -0.58}, "initial-state_part_in_r²SCAN_eV": 1.94, "final-state_part_in_r²SCAN_eV": -2.58}], "in_r²SCAN": {"bader_charge_without_and_with_the_hole_e": [0.22, -0.06], "species'_gain_of_bader_electrons_with_the_hole": 1.06, "correction_for_the_hole's_images_already_included_eV": 0.0}}, {"line": "C 1s", "atom": "C2", "which_is": "C in C6H8Ru, bonded to H, 2 C and Ru", "atoms_like_it_with_itself": 4, "bond_lengths_ang": {"H": [1.08], "C": [1.42, 1.42], "Ru": [2.17]}, "height_over_the_clean_face's_outermost_heavy_atom_ang": 2.3, "binding_energy_eV": {"r²SCAN": 284.26, "RPBE": 284.29, "PBEsol": 284.37}, "shifts": [{"from": "free Ru(C6H6)(chd)'s C bonded to H, 2 C and Ru (the mean of 2 such atoms, at 289.70 eV in r²SCAN)", "eV": {"RPBE": -0.47, "PBEsol": -0.33}, "initial-state_part_in_r²SCAN_eV": 1.7, "final-state_part_in_r²SCAN_eV": -2.04}], "in_r²SCAN": {"bader_charge_without_and_with_the_hole_e": [-0.16, -1.24], "species'_gain_of_bader_electrons_with_the_hole": 0.78, "range_of_the_like_atoms'_initial-state_shifts_from_this_one_eV": [-0.1, 0.16], "correction_for_the_hole's_images_already_included_eV": -0.01}}, {"line": "C 1s", "atom": "C3", "which_is": "C in C6H6 (which has no bond to the surface), bonded to H and 2 C", "atoms_like_it_with_itself": 6, "bond_lengths_ang": {"H": [1.08], "C": [1.39, 1.4]}, "height_over_the_clean_face's_outermost_heavy_atom_ang": 2.0, "doubt": "The hole draws much of an electron from the slab, although its species has no bond to the surface. That state may be weak in a spectrum, whose main line would then lie higher.", "binding_energy_eV": {"r²SCAN": 284.23, "RPBE": 284.19, "PBEsol": 284.24}, "shifts": [{"from": "free Ru(C6H6)(chd)'s C bonded to H, 2 C and Ru (the mean of 6 such atoms, at 290.33 eV in r²SCAN, which lie from 290.23 to 290.40)", "eV": {"r²SCAN": -1.0, "RPBE": -1.13, "PBEsol": -1.01}, "initial-state_part_in_r²SCAN_eV": 0.58, "final-state_part_in_r²SCAN_eV": -1.58}], "in_r²SCAN": {"bader_charge_without_and_with_the_hole_e": [-0.04, -1.28], "species'_gain_of_bader_electrons_with_the_hole": 0.61, "range_of_the_like_atoms'_initial-state_shifts_from_this_one_eV": [-0.01, 0.05], "correction_for_the_hole's_images_already_included_eV": -0.03}}, {"line": "C 1s", "atom": "C4", "which_is": "C in C6H8Ru, bonded to 2 H and 2 C", "atoms_like_it_with_itself": 2, "bond_lengths_ang": {"H": [1.09, 1.1], "C": [1.51, 1.54]}, "height_over_the_clean_face's_outermost_heavy_atom_ang": 3.6, "binding_energy_eV": {"r²SCAN": 284.78, "RPBE": 284.82, "PBEsol": 284.81}, "shifts": [{"from": "free Ru(C6H6)(chd)'s C bonded to 2 H and 2 C", "eV": {"r²SCAN": 0.14, "RPBE": 0.0, "PBEsol": 0.12}, "initial-state_part_in_r²SCAN_eV": 1.84, "final-state_part_in_r²SCAN_eV": -1.7}], "in_r²SCAN": {"bader_charge_without_and_with_the_hole_e": [0.01, -1.08], "species'_gain_of_bader_electrons_with_the_hole": 0.73, "range_of_the_like_atoms'_initial-state_shifts_from_this_one_eV": [0.0, 0.07], "correction_for_the_hole's_images_already_included_eV": -0.1}}, {"line": "Mo 3d5/2", "atom": "Mo5", "which_is": "surface Mo bonded to 2 O and 10 Mo, and to Ru of the species", "atoms_like_it_with_itself": 1, "bond_lengths_ang": {"O": [2.02, 2.08], "Mo": "2.61 to 3.21", "species Ru": [2.59]}, "height_over_the_clean_face's_outermost_heavy_atom_ang": -1.2, "binding_energy_eV": {"r²SCAN": 228.23, "RPBE": 228.19, "PBEsol": 228.18}, "shifts": [{"from": "the substrate's own line", "eV": {"RPBE": 0.29, "PBEsol": 0.29}, "initial-state_part_in_r²SCAN_eV": 0.31, "final-state_part_in_r²SCAN_eV": 0.03}], "in_r²SCAN": {"bader_charge_without_and_with_the_hole_e": [0.58, 0.11], "correction_for_the_hole's_images_already_included_eV": 0.0}}, {"line": "O 1s", "atom": "O6", "which_is": "surface O bonded to 3 Mo, and to Ru of the species", "atoms_like_it_with_itself": 1, "bond_lengths_ang": {"Mo": [2.02, 2.08, 2.23], "species Ru": [2.13]}, "height_over_the_clean_face's_outermost_heavy_atom_ang": 0.1, "binding_energy_eV": {"r²SCAN": 530.59, "RPBE": 530.66, "PBEsol": 530.92}, "in_r²SCAN": {"bader_charge_without_and_with_the_hole_e": [-1.09, -0.76], "correction_for_the_hole's_images_already_included_eV": 0.0}}, {"line": "Mo 3d5/2", "atom": "Mo7", "which_is": "surface Mo bonded to O and 10 Mo, and to Ru of the species", "atoms_like_it_with_itself": 2, "bond_lengths_ang": {"O": [2.04], "Mo": "2.61 to 3.25", "species Ru": [2.96]}, "height_over_the_clean_face's_outermost_heavy_atom_ang": -1.1, "binding_energy_eV": {"r²SCAN": 228.1, "RPBE": 228.05, "PBEsol": 228.05}, "shifts": [{"from": "the substrate's own line", "eV": {"r²SCAN": 0.2, "RPBE": 0.15, "PBEsol": 0.15}, "initial-state_part_in_r²SCAN_eV": 0.32, "final-state_part_in_r²SCAN_eV": -0.12}], "in_r²SCAN": {"bader_charge_without_and_with_the_hole_e": [0.48, 0.03], "range_of_the_like_atoms'_initial-state_shifts_from_this_one_eV": [0.0, 0.14], "correction_for_the_hole's_images_already_included_eV": 0.0}}], "agreement_of_the_functionals": {"shifts_whose_sign_they_agree_on": 5, "shifts_whose_sign_they_disagree_on": 0, "other_shifts_within_0.1_eV_of_zero_in_one_or_more": 1, "their_mean_span": "0.12 eV, or 26% of the shifts' mean size"}, "clean_face's_top_atoms'_binding_energies_in_r²SCAN_eV": ["O bonded to 3 Mo, 0.0 Å deep: 530.12", "Mo bonded to 2 O and 10 Mo, 1.1 Å deep: 228.29", "Mo bonded to O and 10 Mo, 1.2 Å deep: 228.05", "Mo bonded to 14 Mo, 3.4 Å deep: 228.01"], "structure": {"about": "In Å, with z along the outward normal. The atoms with lines are numbered, and the rest of the species and the slab's nearest atoms follow.", "cell_ang": [[10.891, 0.0, 0.0], [-3.63, 10.268, 0.0], [0.0, 0.0, 23.0]], "atoms": ["Ru1 0.00 0.00 0.00", "C2 1.62 0.29 1.41", "C3 -3.69 -2.10 1.12", "C4 -0.84 -0.45 2.79", "Mo5 -0.75 -1.46 -2.00", "O6 -1.95 -0.42 -0.75", "Mo7 1.85 -1.29 -1.93", "C -5.66 -3.12 2.06", "C -6.23 -1.86 2.21", "C -5.55 -0.72 1.79", "C -4.27 -0.84 1.25", "C -4.39 -3.24 1.51", "H -6.21 -4.01 2.36", "H -7.22 -1.77 2.65", "H -6.00 0.25 1.90", "H -3.71 0.04 0.96", "H -2.68 -2.20 0.74", "H -3.93 -4.22 1.41", "C 0.16 -1.56 2.40", "C -0.66 0.81 1.96", "C 0.63 1.28 1.66", "C 1.22 -1.07 1.45", "H 0.65 -1.96 3.30", "H -0.37 -2.40 1.94", "H -1.87 -0.80 2.68", "H -0.72 -0.17 3.84", "H -1.48 1.52 1.96", "H 0.85 2.33 1.46", "H 2.60 0.58 1.05", "H 1.94 -1.81 1.11", "O 3.36 -0.46 -0.82", "Mo -1.70 1.22 -2.02", "O -1.29 -3.10 -0.84", "Mo -3.59 -1.24 -2.01", "O 2.45 2.16 -0.81", "Mo 0.95 1.25 -1.89", "Mo -1.68 -2.66 -4.21", "Mo 0.17 -3.98 -1.95", "Mo 2.76 -3.84 -2.03", "Mo 2.87 -0.07 -4.16", "Mo 0.15 -0.07 -4.19", "Mo 1.05 -2.64 -4.22", "O 7.80 2.11 -0.83", "Mo 4.71 -1.40 -1.97", "O 4.18 -3.02 -0.85", "Mo -2.68 -3.88 -2.06", "Mo 3.80 1.17 -1.98", "Mo -2.58 -0.09 -4.18", "O 5.08 -5.60 -0.84", "Mo 3.78 -2.64 -4.17", "Mo 6.41 1.27 -2.03"]}, "run_times": ["the ground state of a slab in VASP, in PBEsol and then RPBE and then r²SCAN (99 atoms): 2,377 s on 16 vCPUs (Intel Xeon).", "a core hole of a slab in VASP, in PBEsol and then RPBE and then r²SCAN, 7 runs (99 atoms): 3,331 to 4,328 s each on 16 vCPUs (AMD EPYC, Intel Xeon)."]}